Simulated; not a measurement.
{"formula": "Ag2InBS4", "space_group": "I-4", "property": "point defect", "of": {"defect": "In vacancy"}, "method": {"name": "HSE06 supercell at one k-point, with the atoms held where r²SCAN left them after a search in PBEsol, and corrected for its size", "program": "VASP 6.6.1, with our DFT code for the band gap and the permittivities, and pydefect 0.10.1 for the correction"}, "notes": ["Charges from +3 to −3 were calculated, in a supercell of 48 atoms whose images lie 10.3 Å apart. There, at one mean-value k-point, away from Γ, VASP relaxed 43 defect structures with PBEsol, and then, with r²SCAN, the best at each charge that the defect held. A relaxation stops, often at its first step in the second functional, once it is predicted to gain under 4 meV more in the first or 8 meV in the second, and that gain is counted. One that runs out of steps may have up to 50 meV left. The size correction (after Kumagai and Oba) uses a static permittivity of 9.6 to 10.1 by axis.", "VASP then ran HSE06 on six of the defect's structures and on the perfect cell, with the atoms held. Those are the states that were stable in r²SCAN or might become so, and the hybrid hasn't tested any other charge. The valence-band top is the perfect cell's highest level, moved by r²SCAN's step from its k-point to the true top, and the gap of 2.1 eV is HSE06's by our DFT code.", "Only the nearest neighbours are listed, so longer bonds may be left out.", "The remaining notes are on the crystal's structure and ground state.", "r²SCAN puts Cu's and Ag's filled d levels too high, so such a compound's gap is typically 0.6 to 1.1 eV too narrow, and can close."], "caution": "Some of these results are doubtful; see the notes after them.", "structure": {"cell": {"a": 5.657, "c": 10.108}, "sites": [["Ag", "2a", 0, 0, 0], ["Ag", "2c", 0, 0.5, 0.25], ["In", "2b", 0, 0, 0.5], ["B", "2d", 0, 0.5, 0.75], ["S", "8g", 0.1993, 0.2954, 0.6437]], "relaxed_in": "r²SCAN", "starting_structure": "a calculated one, made by putting other elements into a structure from the Materials Project or the Crystallography Open Database and relaxing it with the learned potential PET-OMat"}, "values": {"host_band_gap_eV": 2.15, "stable_charges": [1, -1, -3], "further_charges_may_be_stable": true, "transition_levels": [{"charges": "+1/-1", "above_valence_band_eV": 0.97, "below_conduction_band_eV": 1.18}, {"charges": "-1/-3", "above_valence_band_eV": 1.22, "below_conduction_band_eV": 0.93}]}, "ground_state": {"method": "r²SCAN", "program": "our DFT code", "energy_above_hull_meV_per_atom": 23, "magnetic_order": "none"}, "notes_on_the_results": {"notes": ["As the Fermi level rises through the gap, the defect's charge goes from +1 to −1, then −3. (+1/−1) lies 0.97 eV above the valence-band top and 1.18 eV below the conduction-band bottom. It takes more than one electron at once (negative U), and there the charge 0 lies 0.24 eV higher. (−1/−3) lies 1.22 eV above the valence-band top and 0.93 eV below the conduction-band bottom. It takes more than one electron at once, but there the charge −2 lies 0.01 eV higher, so near that a negative U isn't shown.", "Counting from the valence-band top, the study from r²SCAN's energies, in the same gap, has (+1/0) at 0.92 eV; (0/−1) at 0.94 eV; (−1/−3) at 1.18 eV. Not all of that study's levels are settled.", "At a charge of −3, its 4 nearest S (at first 2.48 Å away) move about 0.2 Å inwards. At a charge of −1, one S atom nearby moves 1.7 Å towards the site, and then has 1 S at 2.10 Å and 2 Ag at 2.48 Å. At a charge of +1, one S atom nearby moves 2.2 Å, into the empty site, and then has 2 S at 2.08 to 2.16 Å.", "At a charge of −1 at least one starting structure didn't settle, or rearranged the whole cell, and is left out. At a charge of −1 or above, the vacancy's holes can bond the anions around it in many ways. So further starting structures brought those anions together, or moved one towards the empty site. The most promising new structures, if any, were also relaxed in r²SCAN, and count where it finds them clearly lower. A still lower one isn't ruled out."], "on_the_method": {"known_error": "This sort of defect wasn't checked systematically, but donors' levels deeper than 0.1 eV were 0.3 eV from measured ones on average, and anion vacancies' 0.5 eV."}}, "run_times": {"this_property": ["Our DFT code, r²SCAN single point (8 atoms, 4×4×4 k-mesh): 4 s on 4 vCPUs (AMD EPYC 9R45).", "Our DFT code, HSE06 single point with band energies (8 atoms, 5×5×5 k-mesh, bands at 2 k-points): 61 s on 16 vCPUs (AMD EPYC).", "Our DFT code, r²SCAN single point with band energies (8 atoms, 5×5×5 k-mesh, bands at 4 k-points): 8 s on 4 vCPUs (AMD EPYC).", "Our DFT code, r²SCAN DFPT Γ-point phonons, permittivity and Born charges with their ground state (8 atoms, 5×5×5 k-mesh, further k-points of its own for the field's response): 37 s on 16 vCPUs (AMD EPYC).", "pydefect, finite-size charge corrections, 53 runs: 1 to 4 s each on 4 vCPUs, summing to 2.3 min.", "Its runs, timed or not, include those on the perfect crystal, and the semilocal search for the defect's structures."]}}